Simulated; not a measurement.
{"formula": "BaCaMg2Ga2", "space_group": "P-3m1", "property": "plasma frequency and Fermi velocity", "method": {"name": "r²SCAN", "program": "The DFT code and BoltzTraP2 26.3.1", "known_error": "In our tests on 28 metals, its plasma frequencies missed the measured ones by 13% in the median and were mostly too high, most of all in the magnets Fe and FeSn, at 1.7 and 2.6 times the measured."}, "notes": ["BoltzTraP2 interpolated the bands from 348 irreducible k-points. The sums over the Fermi surface are at 300 K, without spin–orbit coupling. The plasma frequency is Drude's, unscreened. All electrons are taken to have one mean free path λ, which isn't calculated. Correlations that make electrons heavier are left out."], "values": {"plasma_frequency_eV": 3.14, "rms_fermi_velocity_1e5_m_per_s": 4.59, "resistivity_times_mean_free_path_1e-16_ohm_m2": 24.0, "lowest_plasma_frequency_eV": 2.81, "highest_plasma_frequency_eV": 3.3, "resistivity_times_mean_free_path_along_best_axis_1e-16_ohm_m2": 22.2, "resistivity_times_mean_free_path_along_worst_axis_1e-16_ohm_m2": 28.8}, "structure": {"cell": {"a": 4.883, "c": 8.177}, "sites": [["Ba", "1a", 0, 0, 0], ["Ca", "1b", 0, 0, 0.5], ["Mg", "2d", "1/3", "2/3", 0.318], ["Ga", "2d", "1/3", "2/3", 0.7]], "relaxed_in": "r²SCAN", "starting_structure": "a calculated one from the Alexandria database"}, "ground_state": {"method": "r²SCAN", "program": "dft", "energy_above_hull_meV_per_atom": 32, "magnetic_order": "none"}, "notes_on_the_results": {"notes": ["The plasma frequency is 3.30 eV in the ab plane and 2.81 along c, with a root mean square of 3.14. On their own k-mesh, these sums have 0.50 states per eV and atom at the Fermi level.", "The resistivity times λ is 22.2 × 10⁻¹⁶ Ω m² in the ab plane and 28.8 along c, with a harmonic mean of 24.0."]}, "run_times": {"this_property": ["r²SCAN single point with band energies, 2 runs (6 atoms, 320 k-points): 10 s (bands at 54 k-points) and 14 s (bands at 161 k-points) on 4 vCPUs (AMD EPYC).", "r²SCAN single point with band energies, 3 runs (6 atoms, 320 k-points): from 7 s (bands at 348 k-points) to 10 s (bands at 320 k-points) on 16 vCPUs (AMD EPYC), summing to 26 s.", "BoltzTraP2, band interpolation and Boltzmann transport, 3 runs (6 atoms): from 4 s (5 bands, 54 irreducible k-points) to 5 s (6 bands, 161 irreducible k-points) on 4 vCPUs (AMD EPYC), summing to 13 s.", "Together these used 9.4 vCPU-minutes."]}}